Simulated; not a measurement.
{"conductor": "WSi2 (C11b)", "space_group": "I4/mmm (139)", "shape": "a free-standing (110) film", "atoms_in_the_bare_cut's_repeat": "W5Si10", "cover_on_the_upper_face": "N", "nominal_thickness_nm_at_r²SCAN's_lattice": 1.14, "series": ["The (110) films of WSi2 (C11b), with N on the upper face", "Covers on the 1.14 nm (110) film of WSi2 (C11b)"], "about": "The ballistic conductance counts the channels that are open along the current, with the atoms at rest. It's the most that this perfect periodic structure could pass, with ideal contacts, and isn't a resistivity: a real line conducts far less once it's longer than a mean free path, and roughness can scatter its surface's states most.", "method": "Plane-wave PAW DFT in VASP, in r²SCAN, PBEsol, RPBE and PBEsol+SOC, at 450 eV, with the datasets N, Si and W_sv, about 13 Å of vacuum and no dipole correction. The structure is r²SCAN's, and in PBEsol and RPBE it's scaled evenly to that method's own bulk volume, without being relaxed again. PBEsol+SOC adds spin–orbit coupling to PBEsol's converged potential, without further self-consistency. The self-consistent run, which gives the work function, has a Gaussian smearing of 0.06 eV, and k-points that span 60 Å or more. In its fixed potential we took the bands and their slopes at 208 k-points in r²SCAN. Our own script then continued each level linearly across its cell of that mesh, found the chemical potential at 300 K, and averaged the number of open channels over the electrons' energies. The bulk's values are calculated likewise, along the same direction. The nominal thickness is that of a layer that holds the conductor's atoms at the bulk's mean volume for an atom. The adsorption energy is over the bare film and half of a molecule of N2, at 0 K and with no zero-point energy, so a negative one binds. 1 fΩ m² is 10⁻¹⁵ Ω m², and one quantum is 77.5 µS.", "structure_found_by": "It's a flat cut through the crystal. It keeps r²SCAN's bulk lattice along its plane, in the shortest repeat. PBEsol relaxed all its atoms, both as cut and from a shaken start with no symmetry. The shaken one ended no lower, to within 6 meV, so r²SCAN then relaxed the other. Longer repeats and other packings weren't searched, so it needn't be the lowest form, and a real film might reconstruct or break up. One N atom in each repeat was then set on the upper face at 6 places in turn, and the whole film was shaken and relaxed in PBEsol. Those ended up to 1.38 eV apart, and r²SCAN relaxed the lowest, in any symmetry that it nearly had and that cost it no energy. It did the same for the next that was over 0.02 eV higher, and this is the lower of the two. Other coverages, other orders and starts beneath the face weren't tried. The cover has one atom in each repeat of the bare film, or 5.6 per nm². It's perfectly ordered, so it changes the bands but scatters nothing. Its atoms lie 4.5 Å apart, in rows that are 3.9 Å apart and run at 0° to [1-1-1] and 60° to [1-10]. r²SCAN's relaxation has 0.1 eV of smearing, and k-points that span 40 Å or more. With those it also tried a start with parallel moments and one with mixed signs. No moment of 0.1 μB stayed that lowers the cell by 3 meV, so the final runs start with no spin.", "tests": "Our sums gave free electrons' exact conductance within 1% in one, two and three dimensions, but they can miscount at a node or a small gap, usually upwards, unless the mesh there is very fine. Several metals' bulk conductances are within about 1% of those that a second code, our DFT code, gave by another method, and CoSi's and CuAl2's within 3%. A finer mesh moved most tested bulks' by at most about 1%. In seven films, of Cu, Ru, Mo, NiAl, MoP, CoSi and NbAs, a cutoff of 600 eV, 5 Å more vacuum, denser k-points or a finer mesh for the bands moved r²SCAN's conductance by at most 1.1%, its excess energy by 0.4% and its work function by 0.03 eV (0.7%). ", "lab_check": "The conductance hasn't been checked against measurements. The work functions missed our check, on 24 clean faces of ten elements, in films of 1.5 nm or more, against Derry, Kern and Worth's recommended values (as arXiv:1902.07811 quotes them). On average r²SCAN's were 0.28 eV (5.9%) off, PBEsol's 0.20 eV (4.2%) and RPBE's 0.41 eV (8.7%), mostly too low, where our mark was 5%. Their changes between faces were 38 to 43% off, against a mark of 35%, though about 89% had the right sign.", "results": {"r²SCAN": {"ballistic_conductance_along": {"[1-1-1]": {"in_quanta_of_2e2_over_h_per_nm_of_width": 5.93, "per_area_of_the_cross_section_per_fOhm_m2": 0.404, "the_bulk's_per_fOhm_m2": 0.152, "over_the_bulk's": 2.65, "over_the_bare_film's": 1.01, "quanta_with_the_chemical_potential_shifted_by_eV": {"-0.2": 6.91, "-0.1": 6.07, "+0.1": 5.75, "+0.2": 5.01}, "conductivity_over_the_bulk's_if_all_states_had_one_lifetime": 1.06}, "[1-10]": {"in_quanta_of_2e2_over_h_per_nm_of_width": 6.38, "per_area_of_the_cross_section_per_fOhm_m2": 0.435, "the_bulk's_per_fOhm_m2": 0.131, "over_the_bulk's": 3.32, "over_the_bare_film's": 1.04, "quanta_with_the_chemical_potential_shifted_by_eV": {"-0.2": 5.67, "-0.1": 5.62, "+0.1": 6.1, "+0.2": 5.19}, "conductivity_over_the_bulk's_if_all_states_had_one_lifetime": 1.27}}, "density_of_states_at_the_chemical_potential_per_eV_and_atom_of_the_conductor": 0.494, "the_bulk's_density_of_states": 0.0638, "mean_of_the_two_faces'_work_functions_eV": 4.8, "adsorption_energy_eV_per_atom": -0.48}, "PBEsol": {"lengths_scaled_by": 0.9988, "ballistic_conductance_along": {"[1-1-1]": {"in_quanta_of_2e2_over_h_per_nm_of_width": 6.58, "per_area_of_the_cross_section_per_fOhm_m2": 0.449, "the_bulk's_per_fOhm_m2": 0.168, "over_the_bulk's": 2.68, "over_the_bare_film's": 0.999, "quanta_with_the_chemical_potential_shifted_by_eV": {"-0.2": 7.51, "-0.1": 6.85, "+0.1": 6.27, "+0.2": 5.32}, "conductivity_over_the_bulk's_if_all_states_had_one_lifetime": 1.13}, "[1-10]": {"in_quanta_of_2e2_over_h_per_nm_of_width": 7.23, "per_area_of_the_cross_section_per_fOhm_m2": 0.493, "the_bulk's_per_fOhm_m2": 0.138, "over_the_bulk's": 3.59, "over_the_bare_film's": 1.04, "quanta_with_the_chemical_potential_shifted_by_eV": {"-0.2": 6.21, "-0.1": 6.27, "+0.1": 6.64, "+0.2": 5.63}, "conductivity_over_the_bulk's_if_all_states_had_one_lifetime": 1.51}}, "density_of_states_at_the_chemical_potential_per_eV_and_atom_of_the_conductor": 0.541, "the_bulk's_density_of_states": 0.073, "mean_of_the_two_faces'_work_functions_eV": 4.91, "adsorption_energy_eV_per_atom": -0.63}, "RPBE": {"lengths_scaled_by": 1.0097, "ballistic_conductance_along": {"[1-1-1]": {"in_quanta_of_2e2_over_h_per_nm_of_width": 6.5, "per_area_of_the_cross_section_per_fOhm_m2": 0.439, "the_bulk's_per_fOhm_m2": 0.159, "over_the_bulk's": 2.76, "over_the_bare_film's": 1.03, "quanta_with_the_chemical_potential_shifted_by_eV": {"-0.2": 7.43, "-0.1": 6.56, "+0.1": 6.03, "+0.2": 5.17}, "conductivity_over_the_bulk's_if_all_states_had_one_lifetime": 1.15}, "[1-10]": {"in_quanta_of_2e2_over_h_per_nm_of_width": 6.71, "per_area_of_the_cross_section_per_fOhm_m2": 0.453, "the_bulk's_per_fOhm_m2": 0.133, "over_the_bulk's": 3.41, "over_the_bare_film's": 1.04, "quanta_with_the_chemical_potential_shifted_by_eV": {"-0.2": 6.26, "-0.1": 5.88, "+0.1": 6.29, "+0.2": 5.37}, "conductivity_over_the_bulk's_if_all_states_had_one_lifetime": 1.39}}, "density_of_states_at_the_chemical_potential_per_eV_and_atom_of_the_conductor": 0.553, "the_bulk's_density_of_states": 0.0739, "mean_of_the_two_faces'_work_functions_eV": 4.72, "adsorption_energy_eV_per_atom": -0.23}, "PBEsol+SOC": {"lengths_scaled_by": 0.9988, "ballistic_conductance_along": {"[1-1-1]": {"in_quanta_of_2e2_over_h_per_nm_of_width": 6.03, "per_area_of_the_cross_section_per_fOhm_m2": 0.412, "the_bulk's_per_fOhm_m2": 0.164, "over_the_bulk's": 2.52, "over_the_bare_film's": 1.02, "quanta_with_the_chemical_potential_shifted_by_eV": {"-0.2": 6.91, "-0.1": 6.22, "+0.1": 6.16, "+0.2": 4.75}, "conductivity_over_the_bulk's_if_all_states_had_one_lifetime": 1.02}, "[1-10]": {"in_quanta_of_2e2_over_h_per_nm_of_width": 6.41, "per_area_of_the_cross_section_per_fOhm_m2": 0.438, "the_bulk's_per_fOhm_m2": 0.132, "over_the_bulk's": 3.32, "over_the_bare_film's": 1.02, "quanta_with_the_chemical_potential_shifted_by_eV": {"-0.2": 5.97, "-0.1": 5.9, "+0.1": 6.42, "+0.2": 5.18}, "conductivity_over_the_bulk's_if_all_states_had_one_lifetime": 1.35}}, "density_of_states_at_the_chemical_potential_per_eV_and_atom_of_the_conductor": 0.492, "the_bulk's_density_of_states": 0.073}}, "agreement_on_the_conductance_per_area": {"[1-1-1]": {"range_across_methods_as_percent_of_their_mean": 11, "it_is": "above the bulk's in every method"}, "[1-10]": {"range_across_methods_as_percent_of_their_mean": 13, "it_is": "above the bulk's in every method"}}, "inside_the_film": {"about": "In r²SCAN. The shares of the conductance along [1-1-1] weigh each state by its projections on the atoms' spheres, which favour d orbitals.", "layers": 5, "spacings_of_the_top_layers_in_the_bulk_and_here_A": [[2.273, 2.331], [2.273, 2.271], [2.273, 2.278]], "the_cover": {"atoms_per_nm2": 5.6, "height_over_the_conductor's_highest_atom_A": 1.04, "bonds_within_1.25_times_its_shortest_A": {"Si": [1.84, 1.84], "W": [1.99]}, "percent_of_the_conductance": 3.5}, "percent_of_the_conductance_by_layer_from_the_top": [["WSi2", 26.7], ["WSi2", 16.1], ["WSi2", 11.3], ["WSi2", 11.2], ["WSi2", 31.1]]}, "structure_in_r²SCAN": {"repeat_A": [[4.5148, 0.0, 0.0], [2.227, 3.9273, 0.0]], "currents'_directions": {"[1-1-1]": [1.0, 0.0, 0.0], "[1-10]": [0.503, -0.864, 0.0]}, "atoms_A": [["Si", 4.456, 2.603, 7.459], ["Si", 2.281, 1.335, 7.459], ["W", -0.002, 0.004, 7.61], ["Si", 1.115, 0.657, 9.742], ["Si", 5.621, 3.281, 9.742], ["W", 3.369, 1.969, 9.791], ["Si", 4.49, 2.625, 12.035], ["Si", 2.244, 1.317, 12.035], ["W", -0.002, 0.005, 12.04], ["Si", 1.115, 0.697, 14.315], ["Si", 5.587, 3.302, 14.315], ["W", 3.35, 2.0, 14.294], ["Si", 4.541, 2.483, 16.723], ["Si", 2.343, 1.203, 16.723], ["W", 0.043, -0.073, 16.468], ["N", 3.03, 2.55, 17.764]]}, "run_times": ["r²SCAN relaxation of a bulk crystal, in VASP, 2 runs (3 atoms): 59 to 133 s each on 16 vCPUs (AMD EPYC, Intel Xeon).", "r²SCAN bands of a bulk crystal, in VASP (3 atoms): 1,541 s on 32 vCPUs (Intel Xeon).", "PBEsol relaxation of a bulk crystal, in VASP, 2 runs (3 atoms): 16 to 63 s each on 16 vCPUs (AMD EPYC, Intel Xeon).", "PBEsol bands of a bulk crystal, in VASP (3 atoms): 377 s on 32 vCPUs (Intel Xeon).", "RPBE relaxation of a bulk crystal, in VASP, 2 runs (3 atoms): 25 to 100 s each on 16 vCPUs (AMD EPYC, Intel Xeon).", "RPBE bands of a bulk crystal, in VASP (3 atoms): 729 s on 32 vCPUs (AMD EPYC).", "PBEsol bands with spin–orbit coupling of a bulk crystal, in VASP (3 atoms): 2,118 s on 32 vCPUs (Intel Xeon).", "PBEsol relaxation of a film, in VASP, 10 runs (15 to 16 atoms): 123 to 1,867 s each on 16 vCPUs (AMD EPYC, Intel Xeon).", "r²SCAN relaxation of a film, in VASP, 3 runs (15 to 16 atoms): 542 to 2,068 s each on 16 vCPUs (AMD EPYC, Intel Xeon).", "r²SCAN single point of a film, in VASP, 7 runs (15 to 16 atoms): 421 to 3,117 s each on 16 vCPUs (AMD EPYC, Intel Xeon).", "r²SCAN bands of a film, in VASP, 2 runs (15 to 16 atoms): 1,863 to 2,901 s each on 16 vCPUs (AMD EPYC).", "r²SCAN single point of a bulk crystal, in VASP (3 atoms): 194 s on 16 vCPUs (AMD EPYC).", "PBEsol bands of a film, in VASP, 2 runs (15 to 16 atoms): 1,379 to 1,614 s each on 16 vCPUs (AMD EPYC).", "PBEsol single point of a bulk crystal, in VASP (3 atoms): 129 s on 16 vCPUs (Intel Xeon).", "RPBE bands of a film, in VASP, 2 runs (15 to 16 atoms): 1,089 to 1,090 s each on 16 vCPUs (AMD EPYC, Intel Xeon).", "RPBE single point of a bulk crystal, in VASP (3 atoms): 82 s on 16 vCPUs (Intel Xeon).", "PBEsol bands with spin–orbit coupling of a film, in VASP, 2 runs (15 to 16 atoms): 3,858 to 4,764 s each on 16 vCPUs (Intel Xeon).", "r²SCAN relaxation of a molecule, in VASP, 2 runs (2 atoms): 21 to 35 s each on 16 vCPUs (AMD EPYC).", "r²SCAN single point of a molecule, in VASP (2 atoms): 20 s on 16 vCPUs (AMD EPYC).", "PBEsol single point of a film, in VASP (15 atoms): 166 s on 16 vCPUs (AMD EPYC).", "PBEsol relaxation of a molecule, in VASP, 2 runs (2 atoms): 8 to 25 s each on 16 vCPUs (AMD EPYC, Intel Xeon).", "PBEsol single point of a molecule, in VASP (2 atoms): 11 s on 16 vCPUs (AMD EPYC).", "RPBE single point of a film, in VASP (15 atoms): 260 s on 16 vCPUs (AMD EPYC).", "RPBE relaxation of a molecule, in VASP, 2 runs (2 atoms): 7 to 18 s each on 16 vCPUs (AMD EPYC, Intel Xeon).", "RPBE single point of a molecule, in VASP (2 atoms): 19 s on 16 vCPUs (AMD EPYC)."]}